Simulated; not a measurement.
{"formula": "MnTi4(PO4)6", "space_group": "R-3", "property": "shifts of the vibrations at Γ with pressure", "method": {"name": "harmonic modes at Γ, from force constants by displacements in r²SCAN+U, in cells with 2% less and more volume, with the shape and atoms relaxed, in the same magnetic order", "program": "The DFT code, with our own scripts for the modes and their slopes", "known_error": "We haven't tested a magnet's slopes against measurement, but in 14 insulators without moments, half of 62 measured slopes, all under 10 cm⁻¹ per GPa, were met within 0.4."}, "notes": ["A Grüneisen parameter is −d ln ν/d ln V, and a slope is that times the frequency over the bulk modulus, both at zero pressure and 0 K.", "In our tests, two codes' Grüneisen parameters differed by up to 0.15 for lines above 170 cm⁻¹, and mostly by up to 0.4 for those from 90 to 150, and none under 90 was compared. For a line near 90 cm⁻¹ that pressure softens fast, they were −5.9 and −4.4.", "Polar modes are taken at their transverse frequencies.", "The remaining notes are on the crystal's structure and ground state.", "In our tests on oxides of divalent Mn or Ni, the gap in r²SCAN with a U was mostly too narrow, by up to 1.8 eV.", "r²SCAN+U can choose the wrong magnetic order, or give one to a crystal that really has none."], "caution": "The crystal's structure or ground state is in some doubt; see the notes after the results.", "structure": {"cell": {"a": 8.574, "c": 21.021}, "sites": [["Mn", "3a", 0, 0, 0], ["Ti", "6c", 0, 0, 0.1468], ["Ti", "6c", 0, 0, 0.3658], ["P", "18f", 0.0063, 0.2906, 0.7469], ["O", "18f", 0.0078, 0.1905, 0.8077], ["O", "18f", 0.0217, 0.1963, 0.6884], ["O", "18f", 0.0202, 0.8373, 0.9202], ["O", "18f", 0.0322, 0.2, 0.4158]], "relaxed_in": "r²SCAN+U (U = 1.7 eV on Mn and 1.4 eV on Ti)", "starting_structure": "a calculated one from the Materials Project"}, "values": {"highest_mode_slope_cm-1_per_GPa": 5.0, "highest_mode_gruneisen_parameter": 0.45, "least_gruneisen_parameter_of_modes_from_50_cm-1": -8.4, "modes": [{"frequency_cm-1": 71, "symmetry": "Ag", "allowed_in": "Raman", "gruneisen_parameter": -8.4, "slope_cm-1_per_GPa": -5.2, "kinetic_energy_and_motion": "O 99%; turns PO₄ groups"}, {"frequency_cm-1": 75, "symmetry": "Eg", "allowed_in": "Raman", "gruneisen_parameter": -4.1, "slope_cm-1_per_GPa": -2.7, "kinetic_energy_and_motion": "O 90%; turns PO₄ groups"}, {"frequency_cm-1": 101, "symmetry": "Eu", "allowed_in": "infrared", "gruneisen_parameter": -2.5, "slope_cm-1_per_GPa": -2.2, "kinetic_energy_and_motion": "O 76%"}, {"frequency_cm-1": 110, "symmetry": "Eu", "allowed_in": "infrared", "gruneisen_parameter": 2.2, "slope_cm-1_per_GPa": 2.1, "kinetic_energy_and_motion": "Mn 74%, O 16%"}, {"frequency_cm-1": 144, "symmetry": "Au", "allowed_in": "infrared", "gruneisen_parameter": -2.9, "slope_cm-1_per_GPa": -3.7, "kinetic_energy_and_motion": "O 91%; turns PO₄ groups"}, {"frequency_cm-1": 148, "symmetry": "Eg", "allowed_in": "Raman", "gruneisen_parameter": -0.3, "slope_cm-1_per_GPa": -0.4, "kinetic_energy_and_motion": "O 71%, P 18%; shifts PO₄ groups"}, {"frequency_cm-1": 153, "symmetry": "Ag", "allowed_in": "Raman", "gruneisen_parameter": -0.5, "slope_cm-1_per_GPa": -0.7, "kinetic_energy_and_motion": "O 50%, Ti 33%, P 17%"}, {"frequency_cm-1": 160, "symmetry": "Au", "allowed_in": "infrared", "gruneisen_parameter": -0.7, "slope_cm-1_per_GPa": -1.0, "kinetic_energy_and_motion": "O 67%, Mn 21%; turns PO₄ groups"}, {"frequency_cm-1": 169, "symmetry": "Eg", "allowed_in": "Raman", "gruneisen_parameter": 0.8, "slope_cm-1_per_GPa": 1.1, "kinetic_energy_and_motion": "O 60%, Ti 25%, P 15%"}, {"frequency_cm-1": 181, "symmetry": "Au", "allowed_in": "infrared", "gruneisen_parameter": 0.09, "slope_cm-1_per_GPa": 0.1, "kinetic_energy_and_motion": "O 74%, P 20%; shifts PO₄ groups"}, {"frequency_cm-1": 184, "symmetry": "Ag", "allowed_in": "Raman", "gruneisen_parameter": 0.01, "slope_cm-1_per_GPa": 0.0, "kinetic_energy_and_motion": "O 83%, P 16%"}, {"frequency_cm-1": 186, "symmetry": "Eu", "allowed_in": "infrared", "gruneisen_parameter": 1.16, "slope_cm-1_per_GPa": 1.9, "kinetic_energy_and_motion": "O 48%, Ti 37%"}, {"frequency_cm-1": 199, "symmetry": "Ag", "allowed_in": "Raman", "gruneisen_parameter": -0.08, "slope_cm-1_per_GPa": -0.1, "kinetic_energy_and_motion": "O 44%, Ti 32%, P 24%"}, {"frequency_cm-1": 206, "symmetry": "Eg", "allowed_in": "Raman", "gruneisen_parameter": 0.41, "slope_cm-1_per_GPa": 0.8, "kinetic_energy_and_motion": "O 51%, Ti 29%, P 19%"}, {"frequency_cm-1": 214, "symmetry": "Au", "allowed_in": "infrared", "gruneisen_parameter": 2.69, "slope_cm-1_per_GPa": 5.1, "kinetic_energy_and_motion": "O 51%, Mn 43%"}, {"frequency_cm-1": 225, "symmetry": "Eu", "allowed_in": "infrared", "gruneisen_parameter": -0.3, "slope_cm-1_per_GPa": -0.6, "kinetic_energy_and_motion": "O 85%; turns PO₄ groups"}, {"frequency_cm-1": 244, "symmetry": "Eg", "allowed_in": "Raman", "gruneisen_parameter": 0.99, "slope_cm-1_per_GPa": 2.1, "kinetic_energy_and_motion": "O 83%; turns PO₄ groups"}, {"frequency_cm-1": 257, "symmetry": "Ag", "allowed_in": "Raman", "gruneisen_parameter": 1.84, "slope_cm-1_per_GPa": 4.2, "kinetic_energy_and_motion": "O 78%"}, {"frequency_cm-1": 259, "symmetry": "Eu", "allowed_in": "infrared", "gruneisen_parameter": 1.19, "slope_cm-1_per_GPa": 2.7, "kinetic_energy_and_motion": "O 76%, P 18%; shifts PO₄ groups"}, {"frequency_cm-1": 266, "symmetry": "Au", "allowed_in": "infrared", "gruneisen_parameter": 0.21, "slope_cm-1_per_GPa": 0.5, "kinetic_energy_and_motion": "O 77%"}, {"frequency_cm-1": 269, "symmetry": "Eg", "allowed_in": "Raman", "gruneisen_parameter": 1.32, "slope_cm-1_per_GPa": 3.1, "kinetic_energy_and_motion": "O 86%"}, {"frequency_cm-1": 283, "symmetry": "Eu", "allowed_in": "infrared", "gruneisen_parameter": 0.13, "slope_cm-1_per_GPa": 0.3, "kinetic_energy_and_motion": "O 84%, Ti 15%; turns PO₄ groups"}, {"frequency_cm-1": 288, "symmetry": "Ag", "allowed_in": "Raman", "gruneisen_parameter": 0.19, "slope_cm-1_per_GPa": 0.5, "kinetic_energy_and_motion": "O 51%, Ti 44%"}, {"frequency_cm-1": 292, "symmetry": "Au", "allowed_in": "infrared", "gruneisen_parameter": 0.24, "slope_cm-1_per_GPa": 0.6, "kinetic_energy_and_motion": "O 62%, Ti 28%"}, {"frequency_cm-1": 311, "symmetry": "Ag", "allowed_in": "Raman", "gruneisen_parameter": 0.84, "slope_cm-1_per_GPa": 2.3, "kinetic_energy_and_motion": "O 56%, Ti 43%"}, {"frequency_cm-1": 319, "symmetry": "Eu", "allowed_in": "infrared", "gruneisen_parameter": 0.85, "slope_cm-1_per_GPa": 2.4, "kinetic_energy_and_motion": "O 58%, Ti 40%"}, {"frequency_cm-1": 340, "symmetry": "Au", "allowed_in": "infrared", "gruneisen_parameter": 1.69, "slope_cm-1_per_GPa": 5.1, "kinetic_energy_and_motion": "O 63%, Ti 33%; stretches Ti–O"}, {"frequency_cm-1": 348, "symmetry": "Eg", "allowed_in": "Raman", "gruneisen_parameter": 0.82, "slope_cm-1_per_GPa": 2.5, "kinetic_energy_and_motion": "O 63%, Ti 32%"}, {"frequency_cm-1": 353, "symmetry": "Eu", "allowed_in": "infrared", "gruneisen_parameter": 0.98, "slope_cm-1_per_GPa": 3.0, "kinetic_energy_and_motion": "O 69%, Ti 28%"}, {"frequency_cm-1": 363, "symmetry": "Eg", "allowed_in": "Raman", "gruneisen_parameter": 1.2, "slope_cm-1_per_GPa": 3.9, "kinetic_energy_and_motion": "O 66%, Ti 31%"}, {"frequency_cm-1": 366, "symmetry": "Eu", "allowed_in": "infrared", "gruneisen_parameter": -0.03, "slope_cm-1_per_GPa": -0.1, "kinetic_energy_and_motion": "O 92%; bends PO₄ groups"}, {"frequency_cm-1": 370, "symmetry": "Au", "allowed_in": "infrared", "gruneisen_parameter": 0.75, "slope_cm-1_per_GPa": 2.5, "kinetic_energy_and_motion": "O 53%, Ti 39%"}, {"frequency_cm-1": 378, "symmetry": "Ag", "allowed_in": "Raman", "gruneisen_parameter": 0.94, "slope_cm-1_per_GPa": 3.1, "kinetic_energy_and_motion": "O 82%, P 16%"}, {"frequency_cm-1": 425, "symmetry": "Eu", "allowed_in": "infrared", "gruneisen_parameter": 0.74, "slope_cm-1_per_GPa": 2.8, "kinetic_energy_and_motion": "O 92%; bends PO₄ groups"}, {"frequency_cm-1": 435, "symmetry": "Eg", "allowed_in": "Raman", "gruneisen_parameter": 0.36, "slope_cm-1_per_GPa": 1.4, "kinetic_energy_and_motion": "O 78%, Ti 19%; bends PO₄ groups"}, {"frequency_cm-1": 435, "symmetry": "Au", "allowed_in": "infrared", "gruneisen_parameter": 0.16, "slope_cm-1_per_GPa": 0.6, "kinetic_energy_and_motion": "O 92%; bends PO₄ groups"}, {"frequency_cm-1": 439, "symmetry": "Ag", "allowed_in": "Raman", "gruneisen_parameter": 0.67, "slope_cm-1_per_GPa": 2.6, "kinetic_energy_and_motion": "O 91%; bends PO₄ groups"}, {"frequency_cm-1": 440, "symmetry": "Ag", "allowed_in": "Raman", "gruneisen_parameter": 0.57, "slope_cm-1_per_GPa": 2.2, "kinetic_energy_and_motion": "O 96%; bends PO₄ groups"}, {"frequency_cm-1": 449, "symmetry": "Eg", "allowed_in": "Raman", "gruneisen_parameter": 0.74, "slope_cm-1_per_GPa": 3.0, "kinetic_energy_and_motion": "O 90%; bends PO₄ groups"}, {"frequency_cm-1": 472, "symmetry": "Au", "allowed_in": "infrared", "gruneisen_parameter": 0.94, "slope_cm-1_per_GPa": 3.9, "kinetic_energy_and_motion": "O 61%, Ti 37%"}, {"frequency_cm-1": 533, "symmetry": "Eg", "allowed_in": "Raman", "gruneisen_parameter": 0.2, "slope_cm-1_per_GPa": 1.0, "kinetic_energy_and_motion": "O 61%, P 38%; bends PO₄ groups"}, {"frequency_cm-1": 534, "symmetry": "Eu", "allowed_in": "infrared", "gruneisen_parameter": 0.29, "slope_cm-1_per_GPa": 1.4, "kinetic_energy_and_motion": "O 60%, P 37%; bends PO₄ groups"}, {"frequency_cm-1": 555, "symmetry": "Ag", "allowed_in": "Raman", "gruneisen_parameter": 0.39, "slope_cm-1_per_GPa": 1.9, "kinetic_energy_and_motion": "O 61%, P 39%; bends PO₄ groups"}, {"frequency_cm-1": 559, "symmetry": "Au", "allowed_in": "infrared", "gruneisen_parameter": 0.41, "slope_cm-1_per_GPa": 2.0, "kinetic_energy_and_motion": "O 59%, P 34%; bends PO₄ groups"}, {"frequency_cm-1": 576, "symmetry": "Au", "allowed_in": "infrared", "gruneisen_parameter": 0.55, "slope_cm-1_per_GPa": 2.8, "kinetic_energy_and_motion": "O 52%, P 41%; bends PO₄ groups"}, {"frequency_cm-1": 586, "symmetry": "Eu", "allowed_in": "infrared", "gruneisen_parameter": 0.59, "slope_cm-1_per_GPa": 3.0, "kinetic_energy_and_motion": "O 50%, P 36%; bends PO₄ groups"}, {"frequency_cm-1": 597, "symmetry": "Eg", "allowed_in": "Raman", "gruneisen_parameter": 0.58, "slope_cm-1_per_GPa": 3.1, "kinetic_energy_and_motion": "O 60%, P 27%; bends PO₄ groups"}, {"frequency_cm-1": 599, "symmetry": "Ag", "allowed_in": "Raman", "gruneisen_parameter": 0.62, "slope_cm-1_per_GPa": 3.3, "kinetic_energy_and_motion": "O 54%, P 29%, Ti 17%; bends PO₄ groups"}, {"frequency_cm-1": 628, "symmetry": "Au", "allowed_in": "infrared", "gruneisen_parameter": 0.42, "slope_cm-1_per_GPa": 2.3, "kinetic_energy_and_motion": "O 56%, P 42%; bends PO₄ groups"}, {"frequency_cm-1": 646, "symmetry": "Eg", "allowed_in": "Raman", "gruneisen_parameter": 0.58, "slope_cm-1_per_GPa": 3.3, "kinetic_energy_and_motion": "O 60%, P 30%; bends PO₄ groups"}, {"frequency_cm-1": 664, "symmetry": "Eu", "allowed_in": "infrared", "gruneisen_parameter": 0.64, "slope_cm-1_per_GPa": 3.8, "kinetic_energy_and_motion": "O 63%, P 26%; bends PO₄ groups"}, {"frequency_cm-1": 686, "symmetry": "Ag", "allowed_in": "Raman", "gruneisen_parameter": 0.74, "slope_cm-1_per_GPa": 4.5, "kinetic_energy_and_motion": "O 65%, P 23%; bends PO₄ groups"}, {"frequency_cm-1": 948, "symmetry": "Eu", "allowed_in": "infrared", "gruneisen_parameter": 0.93, "slope_cm-1_per_GPa": 7.8, "kinetic_energy_and_motion": "O 62%, P 37%; stretches P–O antisymmetrically"}, {"frequency_cm-1": 951, "symmetry": "Eg", "allowed_in": "Raman", "gruneisen_parameter": 0.99, "slope_cm-1_per_GPa": 8.3, "kinetic_energy_and_motion": "O 64%, P 36%; stretches P–O antisymmetrically"}, {"frequency_cm-1": 973, "symmetry": "Eu", "allowed_in": "infrared", "gruneisen_parameter": 0.86, "slope_cm-1_per_GPa": 7.4, "kinetic_energy_and_motion": "O 66%, P 34%; stretches P–O antisymmetrically"}, {"frequency_cm-1": 974, "symmetry": "Eg", "allowed_in": "Raman", "gruneisen_parameter": 0.82, "slope_cm-1_per_GPa": 7.1, "kinetic_energy_and_motion": "O 62%, P 37%; stretches P–O antisymmetrically"}, {"frequency_cm-1": 1000, "symmetry": "Au", "allowed_in": "infrared", "gruneisen_parameter": 0.8, "slope_cm-1_per_GPa": 7.1, "kinetic_energy_and_motion": "O 66%, P 33%; stretches P–O antisymmetrically"}, {"frequency_cm-1": 1005, "symmetry": "Ag", "allowed_in": "Raman", "gruneisen_parameter": 0.88, "slope_cm-1_per_GPa": 7.8, "kinetic_energy_and_motion": "O 63%, P 36%; stretches P–O antisymmetrically"}, {"frequency_cm-1": 1047, "symmetry": "Eg", "allowed_in": "Raman", "gruneisen_parameter": 0.75, "slope_cm-1_per_GPa": 6.9, "kinetic_energy_and_motion": "O 70%, P 29%; stretches P–O antisymmetrically"}, {"frequency_cm-1": 1048, "symmetry": "Eu", "allowed_in": "infrared", "gruneisen_parameter": 0.72, "slope_cm-1_per_GPa": 6.6, "kinetic_energy_and_motion": "O 77%, P 23%; stretches P–O"}, {"frequency_cm-1": 1067, "symmetry": "Ag", "allowed_in": "Raman", "gruneisen_parameter": 0.73, "slope_cm-1_per_GPa": 6.9, "kinetic_energy_and_motion": "O 59%, P 41%; stretches P–O antisymmetrically"}, {"frequency_cm-1": 1069, "symmetry": "Au", "allowed_in": "infrared", "gruneisen_parameter": 0.56, "slope_cm-1_per_GPa": 5.3, "kinetic_energy_and_motion": "O 92%; stretches P–O"}, {"frequency_cm-1": 1082, "symmetry": "Ag", "allowed_in": "Raman", "gruneisen_parameter": 0.73, "slope_cm-1_per_GPa": 6.9, "kinetic_energy_and_motion": "O 98%; stretches P–O symmetrically"}, {"frequency_cm-1": 1082, "symmetry": "Eu", "allowed_in": "infrared", "gruneisen_parameter": 0.52, "slope_cm-1_per_GPa": 5.0, "kinetic_energy_and_motion": "O 78%, P 21%; stretches P–O"}, {"frequency_cm-1": 1083, "symmetry": "Eg", "allowed_in": "Raman", "gruneisen_parameter": 0.52, "slope_cm-1_per_GPa": 5.0, "kinetic_energy_and_motion": "O 85%; stretches P–O"}, {"frequency_cm-1": 1161, "symmetry": "Au", "allowed_in": "infrared", "gruneisen_parameter": 0.76, "slope_cm-1_per_GPa": 7.8, "kinetic_energy_and_motion": "O 71%, P 29%; stretches P–O antisymmetrically"}, {"frequency_cm-1": 1217, "symmetry": "Ag", "allowed_in": "Raman", "gruneisen_parameter": 0.49, "slope_cm-1_per_GPa": 5.2, "kinetic_energy_and_motion": "O 69%, P 31%; stretches P–O antisymmetrically"}, {"frequency_cm-1": 1259, "symmetry": "Au", "allowed_in": "infrared", "gruneisen_parameter": 0.45, "slope_cm-1_per_GPa": 5.0, "kinetic_energy_and_motion": "O 67%, P 33%; stretches P–O antisymmetrically"}], "bulk_modulus_GPa": 113, "percent_change_of_axes_for_1_percent_of_volume": {"a": 0.22, "c": 0.56}}, "ground_state": {"method": "r²SCAN+U", "program": "dft", "energy_above_hull_meV_per_atom": 0, "magnetic_order": "ferromagnetic", "kind_of_order_is_decided_in_this_method": false}, "notes_on_the_results": {"notes": ["A separate calculation of its harmonic spectrum, by frozen waves, found no imaginary mode at its own wavevectors.", "The remaining notes are on the crystal's structure and ground state.", "The magnetic order is undecided, since the lowest states are too close to rank with confidence. The spins lie 8.6 Å or more apart and hardly couple, so they would be paramagnetic at all but the lowest temperatures.", "The gap depends on the order: in r²SCAN+U and on the same k-points, another state, with opposed spins and no net moment, has a gap that is 0.08 eV wider."]}, "run_times": {"this_property": ["r²SCAN+U relaxation in a fixed cell, 7 runs (35 atoms, 98 k-points, spin-polarised): from 44 s (5 steps) to 99 s (2 steps) on 16 vCPUs, summing to 6.6 min.", "r²SCAN+U finite-difference Γ-point phonons with their ground state, 3 runs (35 atoms, 3×3×3 k-mesh, spin-polarised): 6.7 to 9.2 min each on 16 vCPUs (AMD EPYC), summing to 23 min.", "Together these used 7.8 vCPU-hours."]}}